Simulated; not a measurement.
{"formula": "EuSnF7", "space_group": "P2_1", "property": "band gap and magnetic moments under pressure", "method": {"name": "r²SCAN, from cells of slightly less and more volume with the shape and atoms relaxed, at 0 K", "program": "dft", "known_error": "In our tests of r²SCAN on nine mostly stiff crystals without moments, the gap's dE/d ln V was on average 1.0 eV from the measured one and its dE/dP 7 meV per GPa, though a soft crystal's error per GPa can be many times that, and those tests say nothing of a magnet's slopes."}, "notes": ["The slopes leave out spin–orbit coupling, which can change them.", "The remaining notes are on the crystal's structure and ground state.", "A real form can lie above another if it is made at high pressure or temperature. DFT can also misrank two forms, as r²SCAN puts rutile above anatase, and hcp Co above bcc.", "r²SCAN puts Eu's filled 4f levels too high, which narrows the gap of a compound of divalent Eu or closes it, and its volume can be 5% too small. It also binds trivalent Eu too weakly, by about 0.6 eV for each Eu atom beyond its usual error, in our test against measurement.", "Beside the open 4f shell of trivalent Ce, Eu or Yb, the gap in r²SCAN usually opens at the 4f levels, and was 4 to 8 times too narrow in our tests on five oxides.", "With spin–orbit coupling a gap in r²SCAN is usually too narrow, so it needn't be nearer the real one than the gap without.", "r²SCAN can choose the wrong magnetic order, or give one to a crystal that really has none."], "caution": "Some of these results are doubtful; see the notes after them.", "structure": {"cell": {"a": 6.092, "b": 5.708, "c": 8.239, "beta": 102.32}, "sites": [["Eu", "2a", 0.1575, 0, 0.1887], ["Sn", "2a", 0.3109, -0.0099, 0.7253], ["F", "2a", 0.0567, 0.2078, 0.7111], ["F", "2a", 0.0475, 0.3139, 0.0267], ["F", "2a", 0.1114, 0.7131, 0.7074], ["F", "2a", 0.2634, -0.0009, 0.4822], ["F", "2a", 0.3655, -0.0135, 0.9693], ["F", "2a", 0.4641, 0.7436, 0.2609], ["F", "2a", 0.4403, 0.2684, 0.2692]], "relaxed_in": "r²SCAN", "starting_structure": "a measured one from the Crystallography Open Database"}, "values": {"gap_slope_with_pressure_meV_per_GPa": null, "gap_slope_with_log_volume_eV": null, "least_direct_gap_slope_with_log_volume_eV": null, "log_moment_slope_with_log_volume": null, "hydrostatic_bulk_modulus_GPa": null}, "ground_state": {"method": "r²SCAN", "program": "dft", "energy_above_hull_meV_per_atom": 8, "band_gap_eV": 0.88, "band_gap_with_spin_orbit_eV": 0.77, "magnetic_order": "ferromagnetic", "kind_of_order_is_decided_in_this_method": false}, "notes_on_the_results": {"notes": ["Under pressure the structure rearranges, with atoms moving by up to 0.16 Å, so the numbers that follow may be far off, and don't count as results. With 2% less and more volume (steps of 0.02 in ln V), and the shape and atoms relaxed, in the same magnetic order, the pressure changes by +0.64 and −0.92 GPa, which is a bulk modulus of 39.1 GPa. Each 1% of volume changes a by 0.22%, b by 0.61% and c by 0.26%, and the angles too. The r²SCAN gap changes by +21 meV when squeezed and by −32 meV when stretched, so dE/d ln V is −1.33 eV and dE/dP is 34.1 meV per GPa. The gap stays direct, so the least direct gap has nearly the same slope. The integral of the spin density's size, which is 0.68 μB per atom, changes by −0.01% when squeezed and by +0.02% when stretched, so d ln m/d ln V is 0.01. The net moment doesn't change.", "Its elastic constants didn't settle whether the structure is mechanically stable, and these results are for it with its symmetry kept.", "The remaining notes are on the crystal's structure and ground state.", "The crystal lies 8 meV per atom above another structure of this formula, one from the Materials Project in space group P2_1/c.", "Its Eu has a moment of about 6 μB, which marks it as trivalent, or nearly so. The real trivalent ion has no moment in its ground state, since its orbital moment, which is left out here, cancels its spin. r²SCAN also puts its one empty majority-spin 4f level at or just above the Fermi level, which closes any real gap or makes it far too narrow.", "The magnetic order is undecided, since the lowest states are too close to rank with confidence."]}, "run_times": {"this_property": ["r²SCAN relaxation in a fixed cell, 9 runs (18 atoms, 144 k-points, spin-polarised): from 58 s (2 steps) to 2.9 min (6 steps) on 16 vCPUs (AMD EPYC), summing to 18 min.", "r²SCAN single point with band energies, 3 runs (18 atoms, 144 k-points, spin-polarised): from 51 s (bands at 60 k-points) to 58 s (bands at 59 k-points) on 16 vCPUs (AMD EPYC), summing to 2.8 min.", "Together these used 5.5 vCPU-hours."]}}